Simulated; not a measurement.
{"material": "amorphous SiO₂/largely crystalline HfO₂ with an oxide layer of 50% La and 50% Pa", "family": "dipole layers between amorphous silica and largely crystalline hafnia", "design": {"dopant": "La", "codopant": "Pa", "share": 50}, "added_cations_1e14_per_cm2": {"La": 3.63, "Pa": 3.63}, "method": "Learned potentials made this structure. NEP89 quenched the two films, and PET-MAD relaxed them, and then, with every mass set to 25 u, melted the middle of the stack at 5000 K, held it at 3200 K for 4.5 ps, cooled it to 1400 K in 9 ps and then to 100 K, and relaxed it. r²SCAN at 500 eV (PAW, Γ point, dipole correction) then relaxed it for up to 12 steps, towards 0.12 eV/Å. Atoms tagged 0 stayed where the potentials put them, and those tagged 2 moved as one body. The undoped stacks' and crystalline oxides' values were calculated beforehand in the DFT code, with the same PAW files. A threshold shift is the vacuum step of a blank, which is the same stack with a layer of HfO₂, less this stack's.", "check_against_measurements": "This method missed its check: for six elements, differences between mean shifts were 0.32 V off, where 0.25 was allowed and predicting no change gives 0.44. That supports a large change's direction, and not its size. The other quantities are unchecked. No measured shift was compared for Pa.", "limits": "There is no silicon channel, gate metal or fixed charge, and the layer was put at the interface by hand. The potentials have no explicit long-range electrostatics. PET-MAD's energies favour large dipoles more than r²SCAN's do, so it probably exaggerates differences between layers. The slab's free faces can set its gap. The melt's height is fixed by an assumed volume for each oxide, which the added thickness mostly repeats.", "note": "This is one small glass. Its step scatters from glass to glass by 0.6 to 1.2 V, depending on the layer, so only the mean of many is a prediction. A state's shares are as the DFT code divides it among the atoms, and another division would give other shares.", "zero_of_the_shifts": "The blank only adds HfO₂ to HfO₂, which should shift nothing, yet its vacuum step lies 0.26 ± 0.05 V from that of the stack with no layer, for an unknown cause. So the zero of these shifts is unsure by about that much, and those from the blank were mostly more negative than the measured ones.", "threshold_shift_of_all_cells_V": {"mean": -0.387, "standard_error": 0.07, "cells": 128, "mean_from_the_stack_with_no_layer": -0.122}, "r2SCAN": {"vacuum_step_hafnia_less_silica_eV": -1.054, "slab_gap_eV": 2.617, "highest_filled_state_shares": {"Si": 0.0, "O": 0.96, "Hf": 0.04, "La": 0.0, "Pa": 0.0}, "lowest_empty_state_shares": {"Si": 0.0, "O": 0.11, "Hf": 0.01, "La": 0.0, "Pa": 0.88}, "threshold_shift_V": -0.426, "largest_force_left_eV_per_angstrom": 0.101, "dopants": {"La": {"effective_coordination_number": 4.93, "oxygen_bond_angstrom": 2.395, "share_of_its_oxygens_on_Si": 0.43, "share_of_its_oxygens_on_Hf": 0.57}, "Pa": {"effective_coordination_number": 5.16, "oxygen_bond_angstrom": 2.174, "share_of_its_oxygens_on_Si": 0.22, "share_of_its_oxygens_on_Hf": 0.74}}, "Si_O_Si_bridges": 42, "oxygens_on_one_Si": 12, "O_O_bonds": 0}, "structure_from_the_learned_potentials": {"cell_angstrom": [10.5, 10.5, 30.0], "elements": "Si O Si O O O O O O Si O O Si O O O Si O O O Si O O O Si O O O O O Si O Si Si Si Si Si Si O O O O O Si Si O O O Si O O Si O Si Si O O Si O Si O O O O Si O O O O O Si O O Hf O O O O O O O O Hf Hf O Hf O O Hf O O O O O O O O O Hf Hf Hf Hf Hf Hf Hf O Hf O O O O O Hf Hf Hf Hf O O O Hf O O O Hf O O O Hf O O O O O Hf Hf O O O O Hf O Hf O O O O O O O La O O La O O O Pa O O Pa O Pa La O Pa La O O", "tags": "001010011000010001111111000001010000111000110110110101100110010001101110211221221112112121212112221212111221111211212211222211222212122112121221111111111111111111111111", "positions_angstrom": [[4.132, 8.754, 6.168], [2.688, 8.373, 5.467], [1.256, 10.041, 11.504], [7.721, 10.191, 6.53], [8.131, 8.45, 12.588], [3.812, 10.216, 6.776], [1.936, 1.716, 6.287], [4.771, 3.764, 11.128], [4.514, 6.72, 12.732], [5.612, 3.394, 6.88], [0.353, 2.418, 8.377], [10.269, 0.332, 6.883], [8.254, 7.881, 8.704], [9.457, 2.542, 10.572], [8.756, 3.938, 8.139], [3.432, 5.638, 8.587], [9.342, 2.672, 8.97], [2.581, 10.334, 10.622], [1.269, 6.402, 13.215], [4.914, 1.364, 10.165], [4.913, 6.266, 14.268], [7.068, 2.9, 10.661], [7.829, 0.294, 11.455], [1.424, 6.335, 10.291], [0.407, 1.832, 6.838], [3.043, 1.366, 8.556], [9.001, 9.326, 8.687], [4.945, 4.82, 6.457], [0.233, 7.231, 5.788], [1.006, 8.484, 11.64], [9.237, 6.753, 6.226], [3.609, 7.666, 10.318], [8.638, 3.799, 6.512], [2.546, 6.866, 9.212], [3.883, 5.871, 7.032], [1.753, 7.31, 6.314], [0.857, 6.871, 11.744], [7.012, 9.639, 12.316], [3.598, 9.094, 12.777], [9.83, 2.774, 6.011], [2.514, 5.866, 6.136], [5.71, 3.415, 8.485], [6.741, 3.131, 18.723], [0.196, 1.004, 13.903], [7.04, 8.724, 6.31], [6.144, 1.408, 16.857], [1.359, 0.267, 12.989], [8.46, 1.379, 8.492], [5.638, 2.843, 10.016], [10.416, 0.166, 10.851], [4.424, 7.41, 7.056], [8.216, 7.067, 11.689], [5.634, 8.903, 5.506], [3.53, 3.086, 11.997], [9.231, 1.132, 11.377], [9.16, 6.843, 7.85], [8.917, 5.226, 5.799], [3.288, 1.187, 10.093], [7.901, 7.379, 10.15], [3.354, 1.25, 6.988], [6.888, 8.104, 7.832], [7.307, 5.924, 12.267], [7.098, 3.296, 6.215], [4.581, 2.198, 6.476], [8.854, 0.055, 7.642], [0.936, 2.024, 14.897], [5.789, 8.86, 11.529], [1.863, 7.658, 7.933], [2.728, 4.095, 12.886], [5.434, 4.7, 14.308], [4.357, 8.035, 11.761], [8.114, 7.74, 5.564], [9.157, 1.575, 24.479], [6.891, 10.367, 20.465], [7.792, 9.211, 16.499], [6.348, 1.573, 24.529], [9.158, 5.078, 24.477], [7.702, 8.536, 20.9], [1.418, 3.324, 22.718], [3.913, 8.574, 24.48], [4.549, 7.875, 17.679], [6.719, 5.158, 20.8], [2.086, 6.642, 19.945], [10.452, 10.322, 24.106], [0.151, 6.535, 19.486], [4.248, 1.986, 17.485], [3.908, 1.58, 24.475], [7.498, 2.502, 14.849], [7.786, 1.575, 23.006], [4.344, 6.141, 19.57], [3.949, 6.823, 22.52], [5.257, 9.029, 20.318], [9.164, 8.576, 24.48], [9.655, 6.938, 16.997], [0.609, 5.043, 15.875], [3.905, 5.078, 24.481], [6.347, 5.073, 24.53], [3.943, 3.331, 22.52], [6.098, 7.128, 20.223], [5.202, 6.824, 24.106], [6.21, 7.936, 16.65], [2.537, 5.076, 23.004], [10.47, 5.288, 17.758], [2.927, 9.067, 17.21], [3.885, 5.867, 17.568], [6.668, 3.325, 22.717], [10.455, 6.824, 24.102], [8.793, 4.118, 17.662], [8.166, 0.187, 19.004], [0.936, 9.759, 17.892], [7.65, 1.829, 20.861], [9.194, 3.323, 22.523], [1.912, 3.171, 19.713], [8.655, 2.288, 18.908], [7.785, 5.075, 23.006], [0.782, 0.87, 16.725], [9.197, 10.323, 22.522], [1.099, 5.075, 24.527], [9.745, 6.543, 11.816], [3.58, 10.282, 20.394], [1.098, 1.573, 24.533], [6.354, 8.576, 24.532], [6.672, 10.324, 22.714], [5.198, 3.325, 24.104], [8.165, 5.083, 14.997], [7.108, 7.546, 18.6], [6.673, 6.826, 22.719], [5.205, 10.323, 24.104], [1.421, 10.325, 22.718], [3.948, 10.321, 22.523], [2.498, 8.546, 20.727], [9.198, 6.826, 22.52], [2.022, 2.122, 17.711], [2.54, 8.576, 23.006], [2.534, 1.575, 23.007], [2.45, 1.47, 20.799], [9.341, 1.456, 17.122], [1.424, 6.826, 22.712], [2.138, 10.055, 15.624], [10.448, 3.323, 24.106], [10.427, 3.026, 19.455], [7.79, 8.575, 23.007], [1.105, 8.573, 24.529], [3.658, 0.049, 18.368], [3.701, 6.242, 15.429], [9.877, 0.026, 14.931], [3.731, 1.742, 15.563], [2.252, 4.862, 20.889], [4.163, 1.844, 12.892], [7.008, 3.821, 12.718], [4.4, 3.917, 16.869], [6.506, 10.341, 13.714], [9.362, 8.479, 18.709], [2.256, 7.266, 17.942], [5.23, 1.114, 20.434], [6.015, 5.852, 17.093], [3.906, 0.12, 14.216], [3.981, 3.098, 19.269], [6.079, 7.268, 14.797], [6.938, 4.165, 16.296], [4.74, 9.492, 15.847], [5.68, 3.306, 20.534], [9.942, 6.6, 14.671], [2.562, 2.386, 10.895], [7.703, 0.587, 15.641], [2.526, 3.98, 15.045], [9.565, 1.625, 12.908], [2.032, 4.851, 18.345]]}, "structure_after_r2SCAN": {"cell_angstrom": [10.5, 10.5, 30.0], "elements": "Si O Si O O O O O O Si O O Si O O O Si O O O Si O O O Si O O O O O Si O Si Si Si Si Si Si O O O O O Si Si O O O Si O O Si O Si Si O O Si O Si O O O O Si O O O O O Si O O Hf O O O O O O O O Hf Hf O Hf O O Hf O O O O O O O O O Hf Hf Hf Hf Hf Hf Hf O Hf O O O O O Hf Hf Hf Hf O O O Hf O O O Hf O O O Hf O O O O O Hf Hf O O O O Hf O Hf O O O O O O O La O O La O O O Pa O O Pa O Pa La O Pa La O O", "tags": "001010011000010001111111000001010000111000110110110101100110010001101110211221221112112121212112221212111221111211212211222211222212122112121221111111111111111111111111", "positions_angstrom": [[4.132, 8.754, 6.168], [2.688, 8.373, 5.467], [1.247, 10.084, 11.455], [7.721, 10.191, 6.53], [8.129, 8.555, 12.539], [3.812, 10.216, 6.776], [1.936, 1.716, 6.287], [4.78, 3.84, 11.049], [4.511, 6.795, 12.634], [5.612, 3.394, 6.88], [0.353, 2.418, 8.377], [10.269, 0.332, 6.883], [8.254, 7.881, 8.704], [9.47, 2.576, 10.568], [8.756, 3.938, 8.139], [3.432, 5.638, 8.587], [9.342, 2.672, 8.97], [2.581, 10.383, 10.604], [1.263, 6.483, 13.22], [4.912, 1.392, 10.183], [4.924, 6.398, 14.175], [7.069, 2.89, 10.672], [7.808, 0.319, 11.321], [1.44, 6.341, 10.305], [0.407, 1.832, 6.838], [3.043, 1.366, 8.556], [9.001, 9.326, 8.687], [4.945, 4.82, 6.457], [0.233, 7.231, 5.788], [1.025, 8.528, 11.605], [9.237, 6.753, 6.226], [3.593, 7.733, 10.266], [8.638, 3.799, 6.512], [2.546, 6.866, 9.212], [3.883, 5.871, 7.032], [1.753, 7.31, 6.314], [0.871, 6.918, 11.734], [6.987, 9.716, 12.232], [3.621, 9.189, 12.731], [9.83, 2.774, 6.011], [2.514, 5.866, 6.136], [5.71, 3.415, 8.485], [6.74, 3.363, 18.601], [0.208, 1.08, 13.833], [7.04, 8.724, 6.31], [6.188, 1.681, 16.737], [1.359, 0.332, 12.929], [8.46, 1.379, 8.492], [5.648, 2.86, 10.006], [10.404, 0.19, 10.796], [4.424, 7.41, 7.056], [8.223, 7.147, 11.682], [5.634, 8.903, 5.506], [3.528, 3.208, 11.919], [9.208, 1.147, 11.313], [9.16, 6.843, 7.85], [8.917, 5.226, 5.799], [3.287, 1.235, 10.089], [7.88, 7.38, 10.141], [3.354, 1.25, 6.988], [6.888, 8.104, 7.832], [7.316, 6.036, 12.313], [7.098, 3.296, 6.215], [4.581, 2.198, 6.476], [8.854, 0.055, 7.642], [0.937, 2.177, 14.754], [5.783, 8.935, 11.44], [1.863, 7.658, 7.933], [2.752, 4.266, 12.77], [5.453, 4.836, 14.264], [4.347, 8.124, 11.694], [8.114, 7.74, 5.564], [9.176, 1.806, 24.326], [6.906, 10.59, 20.322], [7.769, 9.428, 16.361], [6.367, 1.804, 24.376], [9.177, 5.308, 24.324], [7.724, 8.76, 20.739], [1.437, 3.555, 22.564], [3.932, 8.805, 24.327], [4.532, 8.054, 17.532], [6.752, 5.377, 20.66], [2.104, 6.874, 19.829], [10.471, 10.553, 23.953], [0.169, 6.751, 19.388], [4.257, 2.149, 17.37], [3.927, 1.811, 24.322], [7.538, 2.643, 14.75], [7.805, 1.806, 22.853], [4.379, 6.359, 19.435], [3.968, 7.054, 22.367], [5.279, 9.251, 20.19], [9.183, 8.807, 24.327], [9.642, 7.099, 16.916], [0.593, 5.174, 15.828], [3.924, 5.308, 24.328], [6.366, 5.304, 24.377], [3.962, 3.562, 22.367], [6.108, 7.349, 20.088], [5.221, 7.055, 23.953], [6.19, 8.132, 16.515], [2.556, 5.306, 22.851], [10.465, 5.458, 17.694], [2.92, 9.245, 17.1], [3.887, 6.04, 17.449], [6.687, 3.556, 22.564], [10.474, 7.055, 23.948], [8.773, 4.31, 17.57], [8.19, 0.401, 18.876], [0.939, 9.955, 17.788], [7.648, 2.08, 20.706], [9.213, 3.554, 22.37], [1.946, 3.393, 19.58], [8.69, 2.523, 18.786], [7.804, 5.306, 22.853], [0.786, 1.06, 16.629], [9.216, 10.554, 22.369], [1.118, 5.306, 24.374], [9.752, 6.628, 11.8], [3.604, 10.507, 20.257], [1.117, 1.804, 24.38], [6.374, 8.807, 24.378], [6.691, 10.554, 22.561], [5.217, 3.556, 23.951], [8.124, 5.193, 14.973], [7.091, 7.768, 18.453], [6.692, 7.057, 22.566], [5.224, 10.554, 23.951], [1.44, 10.556, 22.565], [3.967, 10.552, 22.37], [2.516, 8.784, 20.582], [9.217, 7.057, 22.367], [2.034, 2.322, 17.602], [2.56, 8.806, 22.853], [2.553, 1.806, 22.854], [2.474, 1.693, 20.66], [9.373, 1.676, 17.02], [1.443, 7.057, 22.559], [2.154, 10.231, 15.522], [10.467, 3.554, 23.953], [10.451, 3.284, 19.326], [7.809, 8.806, 22.854], [1.124, 8.804, 24.376], [3.668, 0.234, 18.233], [3.696, 6.409, 15.316], [9.936, 0.142, 14.928], [3.707, 1.88, 15.474], [2.28, 5.089, 20.748], [4.156, 1.994, 12.858], [7.024, 3.912, 12.679], [4.432, 4.088, 16.749], [6.493, 10.475, 13.599], [9.373, 8.678, 18.604], [2.254, 7.458, 17.829], [5.255, 1.341, 20.244], [6.01, 6.057, 16.946], [3.893, 0.259, 14.134], [4.014, 3.314, 19.14], [6.065, 7.446, 14.667], [6.87, 4.306, 16.25], [4.77, 9.709, 15.75], [5.706, 3.536, 20.4], [9.897, 6.711, 14.608], [2.559, 2.456, 10.854], [7.731, 0.773, 15.518], [2.498, 4.139, 14.931], [9.505, 1.602, 12.865], [2.058, 5.054, 18.218]]}, "run_times": ["melt and quench of 2 cells with the learned potential PET-MAD, 64 runs (168 atoms): 1,933 to 6,230 s each on 4 vCPUs (AMD EPYC, Intel Xeon).", "r²SCAN relaxation, 128 runs (168 atoms): 371 to 2,107 s each on 16 vCPUs (AMD EPYC, Intel Xeon).", "HSE06 single point, 4 runs (168 atoms): 621 to 896 s each on 16 vCPUs (AMD EPYC, Intel Xeon)."]}